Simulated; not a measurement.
{"molecule": "IrO(OH)2", "what": "The cross section and rate for the ionisation of dihydroxooxoiridium by electrons, with its polarisability, in the gas", "formula": "H2IrO3", "ligands": {"OH": "hydroxo"}, "about": "Each species is calculated as one molecule in vacuum, in its lowest form found. Molecules are chosen to fill series, and some have never been made.", "series": ["The ions of MO(OH)2, in the gas", "The ions of Ir(O)X2, in the gas", "The ions of IrOₙ(OH)2, in the gas", "The ions of IrO(OH)ₙ, in the gas"], "method": {"structure": "The lowest form found of the neutral, a doublet, from starts that the learned potential OrbMol-v2 proposed. It was relaxed in ωB97X-D3(BJ), in PySCF.", "cross_section": "The binary-encounter-Bethe (BEB) model of Kim and Rudd (Phys. Rev. A 50, 3954), a formula with no fitted constant, on the binding and kinetic energies of Hartree–Fock orbitals from PySCF 2.15.1. Those are in def2-TZVP. The level with the largest share (96%) of the orbital that ωB97X-D3(BJ)'s ion lacks is moved to ωB97M-V's vertical ionisation energy, as is any that lies above that, and the others keep Hartree–Fock's energies, which are often too deep. The rates depend strongly on those levels, so they're rougher than the peak. It's the total over all the ions that a collision gives, but leaves out excitation followed by autoionisation. Orbitals of like energies are listed together. Atoms beyond Ne have that basis uncontracted, and SBKJC core potentials, after Huo and Kim (Chem. Phys. Lett. 319, 576). Ionisation from those cores is left out.", "on_G₀W₀'s_levels": "The same sum, on ωB97X-D3(BJ)'s orbitals in that basis, with their binding energies from PySCF's G₀W₀ (density-fitted, by analytic continuation), and with no level moved. Each estimates a band of the photoelectron spectrum, without spin–orbit coupling, though beyond about 20 eV a real band often breaks up into satellites. Levels that DFT puts deeper than 40 eV only keep DFT's energies, and are marked so. A level's make-up is Löwdin's, in the free atoms' orbitals. Each spin has levels of its own, which only roughly stand for the ion's multiplets.", "dipole_and_polarisability": "ωB97M-V without its VV10 term, in PySCF, with all electrons in x2c-TZVPPall and diffuse functions. The polarisability is the electronic part alone, from the dipole in small static fields."}, "checks_against_measurements": ["On 1 measured peak cross section of a transition metal's compound, BEB on Hartree–Fock's levels is off by 0.30 Å² (2.0%), but that is too few to judge. BEB on G₀W₀'s levels is off by 9.7%.", "The rates, and the cross sections away from the peak, aren't checked.", "On 23 measured first photoelectron bands of transition metals' compounds (mostly closed shells), G₀W₀ is off by a mean of 0.25 eV (2.6%) and at most 0.7 eV, which passes the limit of 5% that was set beforehand. Their deeper levels aren't checked.", "On 16 measured polarisabilities (of hydrides, halides, three metallocenes and OsO4), ωB97M-V is off by a mean of 0.31 Å³ (3.6%), which passes the limit of 6% that was set beforehand, as do its trends. It had no case like this one, so this counts as unchecked."], "vertical_ionisation_energy_eV": {"ωB97M-V": 9.65, "PBE0-D3(BJ)": 9.6, "r²SCAN-D4": 9.37, "B2GP-PLYP-D3(BJ)": 9.18, "CCSD(T)": 9.3}, "Hartree–Fock_orbitals_[binding_eV,kinetic_eV,electrons]": [[11.0, 49.6, 1], [11.3, 51.3, 1], [12.0, 67.1, 1], [12.2, 73.7, 1, "moved to the ionisation energy"], [12.3, 67.5, 1], [13.0, 51.2, 1], [13.8, 60.9, 1], [14.1, 61.1, 1], [14.6, 59.9, 3], [14.9, 62.7, 1], [16.8, 58.0, 3], [17.4, 60.3, 2], [18.3, 64.5, 1], [19.1, 60.2, 1], [19.7, 53.1, 4], [34.0, 79.9, 1], [36.6, 75.0, 4], [37.3, 80.8, 1], [68.1, 60.3, 1], [69.9, 60.2, 5], [117.2, 46.0, 2], [561.0, 794.6, 6]], "BEB_cross_section_Å²": {"10 eV": 0.0136, "12 eV": 0.162, "15 eV": 0.784, "20 eV": 2.42, "30 eV": 5.4, "50 eV": 8.21, "70 eV": 9.17, "100 eV": 9.43, "200 eV": 8.15, "500 eV": 5.14, "1000 eV": 3.21}, "its_peak": {"eV": 94, "Å²": 9.44}, "BEB_rate_coefficient_for_Maxwellian_electrons_m³_per_s": {"kT = 2 eV": {"value": 1.2e-16, "with_the_methods'_highest_and_lowest_ionisation_energies": [1.2e-16, 1.4e-16]}, "kT = 3 eV": {"value": 1.2e-15, "with_the_methods'_highest_and_lowest_ionisation_energies": [1.2e-15, 1.2e-15]}, "kT = 5 eV": {"value": 8.9e-15, "with_the_methods'_highest_and_lowest_ionisation_energies": [8.9e-15, 9.1e-15]}, "kT = 10 eV": {"value": 5.3e-14, "with_the_methods'_highest_and_lowest_ionisation_energies": [5.3e-14, 5.4e-14]}}, "on_G₀W₀'s_levels": {"G₀W₀_levels_[binding_eV,kinetic_eV,electrons,make-up]": [[9.4, 73.7, 1, "56% Ir 5d, 42% O 2p"], [9.7, 50.7, 1, "65% Ir 5d, 20% Ir 6s"], [9.9, 64.1, 1, "79% Ir 5d"], [10.0, 51.7, 1, "65% Ir 5d"], [10.3, 64.2, 1, "78% Ir 5d"], [12.3, 64.2, 2, "99% O 2p"], [12.9, 61.9, 4, "95% O 2p"], [13.3, 55.6, 1, "64% O 2p, 34% Ir 5d"], [14.7, 59.9, 3, "70% O 2p, 22% Ir 5d"], [15.2, 57.4, 1, "66% O 2p, 24% Ir 5d"], [15.5, 59.8, 2, "56% O 2p, 38% Ir 5d"], [15.9, 63.1, 1, "57% O 2p, 33% Ir 5d"], [18.0, 54.2, 4, "64% O 2p"], [29.2, 82.3, 1, "83% O 2s"], [30.1, 83.8, 1, "84% O 2s"], [31.5, 74.7, 4, "74% O 2s"], [61.0, 61.0, 2, "100% Ir 5p", "DFT's"], [62.6, 60.5, 3, "98% Ir 5p", "DFT's"], [63.7, 60.3, 1, "97% Ir 5p", "DFT's"], [105.5, 46.9, 2, "98% Ir 5s", "DFT's"], [524.4, 793.9, 6, "100% O 1s", "DFT's"]], "BEB_cross_section_Å²": {"10 eV": 0.0401, "12 eV": 0.486, "15 eV": 1.54, "20 eV": 3.85, "30 eV": 7.24, "50 eV": 10.3, "70 eV": 11.3, "100 eV": 11.4, "200 eV": 9.65, "500 eV": 5.99, "1000 eV": 3.71}, "its_peak": {"eV": 88, "Å²": 11.5}, "BEB_rate_coefficient_for_Maxwellian_electrons_m³_per_s": {"kT = 2 eV": 2.7e-16, "kT = 3 eV": 2.2e-15, "kT = 5 eV": 1.4e-14, "kT = 10 eV": 7.4e-14}, "agreement": "Its first level, at 9.45 eV, is 3% below ωB97M-V's vertical ionisation energy without its spin–orbit shift. Its peak is 21% above that on Hartree–Fock's levels, and its rate at kT = 3 eV is 83% above theirs."}, "in_ωB97M-V": {"dipole_moment_D": 1.67, "mean_polarisability_Å³": 7.41}, "atoms_in_ωB97X-D3(BJ)_Å": "Ir 0.000 0.000 0.000; O -1.585 0.427 0.335; O 0.596 -1.732 0.305; H 0.951 -1.823 1.200; O 1.192 1.248 -0.684; H 1.177 1.246 -1.652", "run_times": ["ωB97X-D3(BJ) relaxations of a neutral species, with its vibrations, and its single points in four functionals and with spin–orbit coupling, and its ions at that structure, its Hartree–Fock orbitals and its dipole in small fields, in PySCF (6 atoms): 1,150 s on 4 vCPUs (Intel Xeon).", "ωB97X-D3(BJ) single points of a neutral and its cation, with the neutral's Hartree–Fock orbitals and G0W0 levels, in PySCF (6 atoms): 26 s on 4 vCPUs (AMD EPYC)."]}